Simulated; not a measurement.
{"molecule": "Co(CO)(NO)(CNMe)", "what": "How carbonyl(methyl isocyanide)(nitrosyl)cobalt ionises, takes up an electron and breaks into ions, in the gas", "formula": "C3H3CoN2O2", "ligands": {"CO": "carbonyl", "NO": "nitrosyl", "CNMe": "methyl isocyanide"}, "about": "Each species is calculated as one molecule in vacuum, in its lowest form found. Molecules are chosen to fill series, and some have never been made.", "series": ["The ions of Co(CO)(NO)L (L neutral), in the gas", "Ions by the loss of CO from Co(CO)(NO)L (L neutral), in the gas", "Ions by the loss of NO from Co(CO)(NO)L (L neutral), in the gas", "Ions by the loss of L from Co(CO)(NO)L (L neutral), in the gas"], "method": {"program": "PySCF 2.15.1, with density fitting. Our own code converges most of its orbitals, by direct minimisation, moves the atoms, and does some of its sums in a faster order.", "structures": "Relaxed in ωB97X-D3(BJ) and def2-TZVP (def2-SVP on C and H past 12 atoms), with core potentials beyond Kr, and with diffuse s and p functions for an anion. Differences of its forces gave the harmonic vibrations. Hirshfeld's charges and spins rest on spherical, spin-restricted Hartree–Fock atoms in their ground configurations, with fractional fillings.", "search": "A neutral's shapes, conformers and spins were searched with the learned potential OrbMol-v2, and then with DFT. Each ion was relaxed in its likely spins, first in def2-SVP, from the neutral's structure, from forms that the potential proposed and, with up to 8 atoms, from stretched and bent ones. It's the lowest form that any start reached, even if its bonds changed. Other isomers weren't searched for, and may lie lower.", "energies": "Differences of single points on those structures, with all electrons and scalar relativity (X2C), in x2c-TZVPPall with diffuse s, p and d functions (on H, x2c-TZVPall with a diffuse s). Each electronic state is the lowest found in ωB97X-D3(BJ), and the other methods start from it. Open shells are unrestricted, and so is a singlet where that was found to lower it. The main method is ωB97M-V, whose VV10 term is added after convergence, and B2GP-PLYP is a double hybrid. Each species has the spin that is lowest in ωB97M-V, unless all three other functionals put another lower. PBE0, and r²SCAN more so, tend to spread a hole or an extra electron too widely, which makes such ions too stable. An anion counts only if it holds its electron, in ωB97M-V and at its own structure, since the energy of one that doesn't depends on the basis.", "CCSD(T)": "On BHandHLYP's determinant of the same state, in x2c-QZVPPall with diffuse s to f functions (on H, x2c-TZVPPall with diffuse s and p). The empty orbitals are cut to the natural ones with fillings over about 10⁻⁴, and MP2 adds the rest. The valence is correlated, with the outer core of groups 1 to 12 and the filled d shell of groups 13 and 14. It isn't extrapolated to a complete basis.", "shared_terms": "Every method's value includes the same spin–orbit shift, from two-component X2C with Boettger's screening, in a split-valence basis, with 30% exact and 70% non-collinear Slater exchange, whose spin part is scaled where a transition metal's spin would otherwise change. In tests that scaling itself lowered a state by up to 0.14 eV (2% of an ionisation energy), and which states had it isn't recorded. The shift can also miss much of a degenerate level's lowering, which matters most in small radicals of heavy metals. Adiabatic values and thresholds are for 0 K, with the same unscaled zero-point energies. Vertical ones have none. An affinity is positive where the anion lies below the neutral.", "neutrals_whose_search_was_refined_in_PBE0-D3(BJ)_in_dft": ["Co(CO)(NO)(CNMe)", "CO", "NO", "CNMe"]}, "checks_against_measurements": ["On 24 measured vertical ionisation energies of transition metals' compounds (d⁰ and d¹⁰ halides and oxides, metallocenes and two carbonyls), ωB97M-V is off by a mean of 0.22 eV (2.3%), which passes the limit of 5% that was set beforehand, as do its trends. Its mean signed error is -0.7%, and its largest is 0.64 eV. Its differences between related molecules are 32% off, and 27 of the 30 that are clearly not zero have the right sign. The other methods' mean errors are PBE0-D3(BJ) 3.5% on 24, r²SCAN-D4 4.2% on 24, B2GP-PLYP-D3(BJ) 4.2% on 24, CCSD(T) 1.6% on 16.", "On 23 measured adiabatic ionisation energies of transition metals' compounds (small oxides, carbonyls, Cp compounds and three monofluorides), ωB97M-V is off by a mean of 0.22 eV (2.9%), which passes the limit of 5% that was set beforehand, as do its trends. It had no case like this one, so this counts as unchecked.", "On 36 measured adiabatic electron affinities of transition metals' compounds (mostly oxides and carbonyls, with only two halides), ωB97M-V is off by a mean of 0.20 eV (9.8%), which passes the limit of 12% that was set beforehand, as do its trends. It had no case like this one, so this counts as unchecked.", "On 14 measured vertical detachment energies (two thirds of them of metal halides' closed-shell anions), ωB97M-V is off by a mean of 0.13 eV (2.7%), but that is too few to judge. It gave no value for 1 more. Its mean signed error is -2.0%, and its largest is 0.22 eV. Its differences between related molecules are 17% off, and 5 of the 5 that are clearly not zero have the right sign. The other methods' mean errors are PBE0-D3(BJ) 11.1% on 14, r²SCAN-D4 15.0% on 14, B2GP-PLYP-D3(BJ) 5.4% on 14, CCSD(T) 1.2% on 14.", "On 16 measured thresholds of dissociative ionisation (of halomethanes, three hydrides and three carbonyls), ωB97M-V is off by a mean of 0.25 eV (2.1%), which passes the limit of 3% that was set beforehand, as do its trends. It had no case like this one, so this counts as unchecked.", "Vertical affinities and the other thresholds have no check of their own."], "check_of_the_search": "120 of these molecules, of up to 25 atoms, were drawn at random and calculated again from other starts, with twice the search. Of 63 main-group ones, 59 kept their ionisation energies and adiabatic affinity within 0.05 eV (about 0.5% of an ionisation energy), and in 1 a value changed by over 0.2 eV or only one search found the ion. Of 57 with a transition metal, 54 kept their ionisation energies and adiabatic affinity within 0.05 eV (about 0.5% of an ionisation energy), and in none a value changed by over 0.2 eV or only one search found the ion.", "check_in_a_second_code": "Psi4 1.11 repeated ωB97M-V's single points for 56 small molecules drawn at random, from its own first guess and with no search for the electronic state. Of 99 adiabatic ionisation energies and affinities, 88 agree within 0.02 eV (about 0.2% of an ionisation energy, or 1% of an affinity), and 9 differ by over 0.1 eV. In 8 of those Psi4's total energies are the higher, as they would be if it stopped in a higher state. The median difference is 0.3 meV. ", "doubts": ["Some of these results are doubtful; see the notes after them."], "ionisation": {"vertical_ionisation_energy": {"eV": {"ωB97M-V": 6.81, "PBE0-D3(BJ)": 6.91, "r²SCAN-D4": 7.11, "B2GP-PLYP-D3(BJ)": 7.55, "CCSD(T)": 6.94}, "agreement": "They agree on its sign, and span 0.74 eV (11% of ωB97M-V's).", "of_which_eV": {"spin–orbit": 0.0}}, "adiabatic_ionisation_energy": {"eV": {"ωB97M-V": 6.39, "PBE0-D3(BJ)": 6.61, "r²SCAN-D4": 7.03, "B2GP-PLYP-D3(BJ)": 6.36, "CCSD(T)": 6.69}, "agreement": "They agree on its sign, and span 0.67 eV (10% of ωB97M-V's).", "of_which_eV": {"zero-point": 0.0, "spin–orbit": 0.0}}, "the_ion's_relaxation_from_the_neutral's_structure_in_ωB97M-V_eV": -0.42, "the_orbital_that_is_emptied_in_ωB97M-V": {"percent_on": {"Co 3d": 73, "N 2p": 12, "O 2p": 6}, "rms_radius_Å": 1.3, "note": "One of the two states is a broken-symmetry singlet, which can make this orbital too local.", "without_that_electron_it_is_a": "doublet"}}, "attachment": {"vertical_electron_affinity": {"eV": {"ωB97M-V": 0.35, "PBE0-D3(BJ)": 0.53, "r²SCAN-D4": 0.85, "B2GP-PLYP-D3(BJ)": 0.33, "CCSD(T)": 0.38}, "agreement": "They agree on its sign, and span 0.52 eV (149% of ωB97M-V's).", "of_which_eV": {"spin–orbit": 0.0}}, "adiabatic_electron_affinity": {"eV": {"ωB97M-V": 0.97, "PBE0-D3(BJ)": 1.17, "r²SCAN-D4": 1.5, "B2GP-PLYP-D3(BJ)": 0.34, "CCSD(T)": 1.24}, "agreement": "They agree on its sign, and span 1.16 eV (120% of ωB97M-V's).", "of_which_eV": {"zero-point": 0.03, "spin–orbit": 0.0}}, "anion's_vertical_detachment_energy": {"eV": {"ωB97M-V": 1.75, "PBE0-D3(BJ)": 1.83, "r²SCAN-D4": 2.04, "B2GP-PLYP-D3(BJ)": 0.97, "CCSD(T)": 2.05}, "agreement": "They agree on its sign, and span 1.08 eV (62% of ωB97M-V's).", "of_which_eV": {"spin–orbit": 0.0}}, "the_ion's_relaxation_from_the_neutral's_structure_in_ωB97M-V_eV": -0.59, "the_extra_electron's_orbital_in_the_relaxed_anion_in_ωB97M-V": {"percent_on": {"Co 3d": 88, "Co 4s": 10}, "rms_radius_Å": 1.0, "note": "One of the two states is a broken-symmetry singlet, which can make this orbital too local.", "without_that_electron_it_is_a": "singlet"}}, "breaking": {"a_threshold_is": "The least energy that an electron has to bring, for two parts at rest in their lowest forms. An ion can appear later than that, since no barrier or rate of breaking is calculated, and attachment happens only at the molecule's resonances, which aren't calculated either. A negative threshold means that the step gives out energy. To break a bond into neutrals or an ion pair, an electron usually has to excite the molecule first, which can take several eV more than the energy given. Only the breaks that are listed were calculated, and another, such as one within a ligand or the loss of H2 or HX, may need less.", "breaks": [{"parts": [{"species": "Co(NO)(CNMe)", "name": "(methyl isocyanide)(nitrosyl)cobalt", "spins": {"Co(NO)(CNMe)": "singlet", "Co(NO)(CNMe)⁺": "doublet", "Co(NO)(CNMe)⁻": "doublet"}, "in_ωB97M-V_eV": {"adiabatic ionisation energy": 6.09, "adiabatic electron affinity": 1.0}}, {"species": "CO", "name": "carbon monoxide", "spins": {"CO": "singlet", "CO⁺": "doublet"}, "in_ωB97M-V_eV": {"adiabatic ionisation energy": 14.21}, "notes": ["No form of CO⁻ was found that holds its electron and lies less than 1 eV above CO, in ωB97X-D3(BJ) and without zero-point energy."]}], "thresholds": [{"bond dissociation energy at 0 K": "Co(CO)(NO)(CNMe) → Co(NO)(CNMe) + CO", "eV": {"ωB97M-V": 1.21, "PBE0-D3(BJ)": 1.48, "r²SCAN-D4": 1.97, "B2GP-PLYP-D3(BJ)": 1.43, "CCSD(T)": 1.69}, "agreement": "They agree on its sign, and span 0.76 eV (63% of ωB97M-V's).", "of_which_eV": {"zero-point": -0.1, "spin–orbit": 0.0}}, {"dissociative ionisation": "e⁻ + Co(CO)(NO)(CNMe) → Co(NO)(CNMe)⁺ + CO + 2 e⁻", "eV": {"ωB97M-V": 7.3, "PBE0-D3(BJ)": 7.7, "r²SCAN-D4": 8.39, "B2GP-PLYP-D3(BJ)": 8.24, "CCSD(T)": 7.8}, "agreement": "They agree on its sign, and span 1.09 eV (15% of ωB97M-V's).", "of_which_eV": {"zero-point": -0.08, "spin–orbit": -0.01}, "dissociation_energy_of_Co(CO)(NO)(CNMe)⁺_into_these_in_ωB97M-V_eV": 0.92}, {"dissociative ionisation": "e⁻ + Co(CO)(NO)(CNMe) → Co(NO)(CNMe) + CO⁺ + 2 e⁻", "eV": {"ωB97M-V": 15.42, "PBE0-D3(BJ)": 15.45, "r²SCAN-D4": 15.8, "B2GP-PLYP-D3(BJ)": 15.46, "CCSD(T)": 15.69}, "agreement": "They agree on its sign, and span 0.38 eV (2% of ωB97M-V's).", "of_which_eV": {"zero-point": -0.09, "spin–orbit": 0.0}, "dissociation_energy_of_Co(CO)(NO)(CNMe)⁺_into_these_in_ωB97M-V_eV": 9.04}, {"dissociative attachment": "e⁻ + Co(CO)(NO)(CNMe) → Co(NO)(CNMe)⁻ + CO", "eV": {"ωB97M-V": 0.21, "PBE0-D3(BJ)": 0.44, "r²SCAN-D4": 0.83, "B2GP-PLYP-D3(BJ)": 0.5, "CCSD(T)": 0.64}, "agreement": "They agree on its sign, and span 0.62 eV (295% of ωB97M-V's).", "of_which_eV": {"zero-point": -0.15, "spin–orbit": -0.01}, "dissociation_energy_of_Co(CO)(NO)(CNMe)⁻_into_these_in_ωB97M-V_eV": 1.18}, {"ion pair": "e⁻ + Co(CO)(NO)(CNMe) → Co(NO)(CNMe)⁻ + CO⁺ + e⁻", "eV": {"ωB97M-V": 14.43, "PBE0-D3(BJ)": 14.41, "r²SCAN-D4": 14.66, "B2GP-PLYP-D3(BJ)": 14.53, "CCSD(T)": 14.64}, "agreement": "They agree on its sign, and span 0.25 eV (2% of ωB97M-V's).", "of_which_eV": {"zero-point": -0.15, "spin–orbit": -0.01}}]}, {"parts": [{"species": "Co(CO)(CNMe)", "name": "carbonyl(methyl isocyanide)cobalt", "spins": {"Co(CO)(CNMe)": "doublet", "Co(CO)(CNMe)⁺": "triplet", "Co(CO)(CNMe)⁻": "singlet"}, "in_ωB97M-V_eV": {"adiabatic ionisation energy": 5.62, "adiabatic electron affinity": 0.49}}, {"species": "NO", "name": "nitric oxide", "spins": {"NO": "doublet", "NO⁺": "singlet", "NO⁻": "triplet"}, "in_ωB97M-V_eV": {"adiabatic ionisation energy": 9.35, "adiabatic electron affinity": 0.11}}], "thresholds": [{"bond dissociation energy at 0 K": "Co(CO)(NO)(CNMe) → Co(CO)(CNMe) + NO", "eV": {"ωB97M-V": 1.54, "PBE0-D3(BJ)": 1.79, "r²SCAN-D4": 2.35, "B2GP-PLYP-D3(BJ)": 0.61, "CCSD(T)": 1.7}, "agreement": "They agree on its sign, and span 1.74 eV (113% of ωB97M-V's).", "of_which_eV": {"zero-point": -0.07, "spin–orbit": -0.01}}, {"dissociative ionisation": "e⁻ + Co(CO)(NO)(CNMe) → Co(CO)(CNMe)⁺ + NO + 2 e⁻", "eV": {"ωB97M-V": 7.16, "PBE0-D3(BJ)": 7.58, "r²SCAN-D4": 8.6, "B2GP-PLYP-D3(BJ)": 7.23, "CCSD(T)": 7.83}, "agreement": "They agree on its sign, and span 1.44 eV (20% of ωB97M-V's).", "of_which_eV": {"zero-point": -0.06, "spin–orbit": -0.01}, "dissociation_energy_of_Co(CO)(NO)(CNMe)⁺_into_these_in_ωB97M-V_eV": 0.78}, {"dissociative ionisation": "e⁻ + Co(CO)(NO)(CNMe) → Co(CO)(CNMe) + NO⁺ + 2 e⁻", "eV": {"ωB97M-V": 10.89, "PBE0-D3(BJ)": 11.37, "r²SCAN-D4": 11.94, "B2GP-PLYP-D3(BJ)": 9.95, "CCSD(T)": 10.9}, "agreement": "They agree on its sign, and span 1.99 eV (18% of ωB97M-V's).", "of_which_eV": {"zero-point": -0.04, "spin–orbit": -0.01}, "dissociation_energy_of_Co(CO)(NO)(CNMe)⁺_into_these_in_ωB97M-V_eV": 4.5}, {"dissociative attachment": "e⁻ + Co(CO)(NO)(CNMe) → Co(CO)(CNMe)⁻ + NO", "eV": {"ωB97M-V": 1.05, "PBE0-D3(BJ)": 1.15, "r²SCAN-D4": 1.55, "B2GP-PLYP-D3(BJ)": 1.26, "CCSD(T)": 1.28}, "agreement": "They agree on its sign, and span 0.50 eV (48% of ωB97M-V's).", "of_which_eV": {"zero-point": -0.12, "spin–orbit": -0.01}, "dissociation_energy_of_Co(CO)(NO)(CNMe)⁻_into_these_in_ωB97M-V_eV": 2.02}, {"dissociative attachment": "e⁻ + Co(CO)(NO)(CNMe) → Co(CO)(CNMe) + NO⁻", "eV": {"ωB97M-V": 1.43, "PBE0-D3(BJ)": 1.6, "r²SCAN-D4": 2.06, "B2GP-PLYP-D3(BJ)": 0.55, "CCSD(T)": 1.69}, "agreement": "They agree on its sign, and span 1.51 eV (106% of ωB97M-V's).", "of_which_eV": {"zero-point": -0.11, "spin–orbit": -0.01}, "dissociation_energy_of_Co(CO)(NO)(CNMe)⁻_into_these_in_ωB97M-V_eV": 2.4}, {"ion pair": "e⁻ + Co(CO)(NO)(CNMe) → Co(CO)(CNMe)⁺ + NO⁻ + e⁻", "eV": {"ωB97M-V": 7.06, "PBE0-D3(BJ)": 7.38, "r²SCAN-D4": 8.3, "B2GP-PLYP-D3(BJ)": 7.17, "CCSD(T)": 7.82}, "agreement": "They agree on its sign, and span 1.24 eV (18% of ωB97M-V's).", "of_which_eV": {"zero-point": -0.09, "spin–orbit": 0.0}}]}, {"parts": [{"species": "Co(CO)(NO)", "name": "carbonyl(nitrosyl)cobalt", "spins": {"Co(CO)(NO)": "singlet", "Co(CO)(NO)⁺": "doublet", "Co(CO)(NO)⁻": "doublet"}, "in_ωB97M-V_eV": {"adiabatic ionisation energy": 7.19, "adiabatic electron affinity": 1.51}}, {"species": "CNMe", "name": "methyl isocyanide", "spins": {"CNMe": "singlet", "CNMe⁺": "doublet", "CNMe⁻": "doublet"}, "in_ωB97M-V_eV": {"adiabatic ionisation energy": 11.43, "adiabatic electron affinity, to CNMe⁻ (as loosely held pieces)": -0.23}, "notes": ["CNMe⁻ has 1 stretched or broken N–C bond (3.40 Å). Without the long bond, its pieces are CN (Hirshfeld charge -0.92) and CH3 (Hirshfeld charge -0.08).", "In the search's def2-SVP, the lowest form with the neutral's bonds is a doublet 0.9 eV higher, which may not be a minimum."]}], "thresholds": [{"bond dissociation energy at 0 K": "Co(CO)(NO)(CNMe) → Co(CO)(NO) + CNMe", "eV": {"ωB97M-V": 1.46, "PBE0-D3(BJ)": 1.65, "r²SCAN-D4": 1.98, "B2GP-PLYP-D3(BJ)": 1.69, "CCSD(T)": 1.87}, "agreement": "They agree on its sign, and span 0.52 eV (36% of ωB97M-V's).", "of_which_eV": {"zero-point": -0.07, "spin–orbit": 0.0}}, {"dissociative ionisation": "e⁻ + Co(CO)(NO)(CNMe) → Co(CO)(NO)⁺ + CNMe + 2 e⁻", "eV": {"ωB97M-V": 8.66, "PBE0-D3(BJ)": 9.09, "r²SCAN-D4": 9.79, "B2GP-PLYP-D3(BJ)": 8.87, "CCSD(T)": 9.32}, "agreement": "They agree on its sign, and span 1.13 eV (13% of ωB97M-V's).", "of_which_eV": {"zero-point": -0.08, "spin–orbit": 0.0}, "dissociation_energy_of_Co(CO)(NO)(CNMe)⁺_into_these_in_ωB97M-V_eV": 2.27}, {"dissociative ionisation": "e⁻ + Co(CO)(NO)(CNMe) → Co(CO)(NO) + CNMe⁺ + 2 e⁻", "eV": {"ωB97M-V": 12.9, "PBE0-D3(BJ)": 12.83, "r²SCAN-D4": 13.04, "B2GP-PLYP-D3(BJ)": 12.96, "CCSD(T)": 13.12}, "agreement": "They agree on its sign, and span 0.29 eV (2% of ωB97M-V's).", "of_which_eV": {"zero-point": -0.07, "spin–orbit": 0.0}, "dissociation_energy_of_Co(CO)(NO)(CNMe)⁺_into_these_in_ωB97M-V_eV": 6.51}, {"dissociative attachment": "e⁻ + Co(CO)(NO)(CNMe) → Co(CO)(NO)⁻ + CNMe", "eV": {"ωB97M-V": -0.04, "PBE0-D3(BJ)": 0.11, "r²SCAN-D4": 0.44, "B2GP-PLYP-D3(BJ)": 0.36, "CCSD(T)": 0.33}, "agreement": "They leave its sign open, as one is within 0.05 eV of zero, and span 0.48 eV.", "of_which_eV": {"zero-point": -0.09, "spin–orbit": -0.01}, "dissociation_energy_of_Co(CO)(NO)(CNMe)⁻_into_these_in_ωB97M-V_eV": 0.93}, {"dissociative attachment": "e⁻ + Co(CO)(NO)(CNMe) → Co(CO)(NO) + CNMe⁻ (as loosely held pieces)", "eV": {"ωB97M-V": 1.7, "PBE0-D3(BJ)": 1.96, "r²SCAN-D4": 2.08, "B2GP-PLYP-D3(BJ)": 1.86, "CCSD(T)": 2.03}, "agreement": "They agree on its sign, and span 0.38 eV (22% of ωB97M-V's).", "of_which_eV": {"zero-point": -0.32, "spin–orbit": 0.0}, "dissociation_energy_of_Co(CO)(NO)(CNMe)⁻_into_these_in_ωB97M-V_eV": 2.67}, {"ion pair": "e⁻ + Co(CO)(NO)(CNMe) → Co(CO)(NO)⁺ + CNMe⁻ (as loosely held pieces) + e⁻", "eV": {"ωB97M-V": 8.89, "PBE0-D3(BJ)": 9.41, "r²SCAN-D4": 9.89, "B2GP-PLYP-D3(BJ)": 9.05, "CCSD(T)": 9.48}, "agreement": "They agree on its sign, and span 1.00 eV (11% of ωB97M-V's).", "of_which_eV": {"zero-point": -0.33, "spin–orbit": 0.0}}]}], "notes": ["In ωB97M-V the lowest dissociative ionisation here is e⁻ + Co(CO)(NO)(CNMe) → Co(CO)(CNMe)⁺ + NO + 2 e⁻, at 7.16 eV. Another is lower in r²SCAN-D4 and CCSD(T).", "In ωB97M-V the lowest dissociative attachment here is e⁻ + Co(CO)(NO)(CNMe) → Co(CO)(NO)⁻ + CNMe, at -0.04 eV. It's the lowest in the other methods too."]}, "structures": [{"species": "Co(CO)(NO)(CNMe)", "spin": "singlet", "⟨S²⟩_in_ωB97M-V": 1.24, "in_ωB97X-D3(BJ)": {"parts": [{"part": "Co", "count": 1, "Hirshfeld_charge_e": 0.08, "Hirshfeld_spin": 1.34}, {"part": "CO", "count": 1, "distances_Å": {"Co–C": 1.818}, "Hirshfeld_charge_e": -0.04, "Hirshfeld_spin": -0.07}, {"part": "NO", "count": 1, "distances_Å": {"Co–N": 1.713}, "Hirshfeld_charge_e": -0.22, "Hirshfeld_spin": -1.27}, {"part": "CNMe", "count": 1, "distances_Å": {"Co–C": 1.914}, "Hirshfeld_charge_e": 0.18, "Hirshfeld_spin": 0.0}], "angles_degrees": {"C–Co–C": [109], "C–Co–N": [121, 123]}, "zero_point_energy_eV": 1.706, "atoms_Å": "Co 0.000 0.000 0.000; C -1.374 -0.242 -1.165; O -2.255 -0.296 -1.885; N -0.084 1.177 1.242; O -0.192 2.030 2.049; C 1.644 -0.473 -0.859; N 2.663 -0.684 -1.369; C 3.923 -0.912 -1.990; H 4.402 0.047 -2.190; H 4.553 -1.501 -1.323; H 3.776 -1.451 -2.926"}}, {"species": "Co(CO)(NO)(CNMe)⁺", "spin": "doublet", "⟨S²⟩_in_ωB97M-V": 1.47, "starts_relaxed": {"by the learned potential": 28, "by DFT": 3}, "in_ωB97X-D3(BJ)": {"parts": [{"part": "Co", "count": 1, "Hirshfeld_charge_e": 0.32, "Hirshfeld_spin": 1.8}, {"part": "CO", "count": 1, "distances_Å": {"Co–C": 1.946}, "Hirshfeld_charge_e": 0.18, "Hirshfeld_spin": 0.01}, {"part": "NO", "count": 1, "distances_Å": {"Co–N": 1.776}, "Hirshfeld_charge_e": 0.17, "Hirshfeld_spin": -0.82}, {"part": "CNMe", "count": 1, "distances_Å": {"Co–C": 1.987}, "Hirshfeld_charge_e": 0.33, "Hirshfeld_spin": 0.02}], "angles_degrees": {"C–Co–C": [103], "C–Co–N": [122, 135]}, "zero_point_energy_eV": 1.707, "atoms_Å": "Co 0.000 0.000 0.000; C 0.796 -0.166 1.768; O 1.249 -0.261 2.789; N -1.660 0.582 -0.240; O -2.726 0.967 -0.208; C 1.455 -0.610 -1.208; N 2.284 -0.960 -1.922; C 3.315 -1.395 -2.818; H 3.852 -0.519 -3.179; H 3.991 -2.056 -2.278; H 2.852 -1.923 -3.651"}}, {"species": "Co(CO)(NO)(CNMe)⁻", "spin": "doublet", "⟨S²⟩_in_ωB97M-V": 1.66, "starts_relaxed": {"by the learned potential": 28, "by DFT": 3}, "in_ωB97X-D3(BJ)": {"parts": [{"part": "Co", "count": 1, "Hirshfeld_charge_e": -0.09, "Hirshfeld_spin": -1.01}, {"part": "CO", "count": 1, "distances_Å": {"Co–C": 1.762}, "Hirshfeld_charge_e": -0.22, "Hirshfeld_spin": 0.21}, {"part": "NO", "count": 1, "distances_Å": {"Co–N": 1.719}, "Hirshfeld_charge_e": -0.38, "Hirshfeld_spin": 1.33}, {"part": "CNMe", "count": 1, "distances_Å": {"Co–C": 1.805}, "Hirshfeld_charge_e": -0.3, "Hirshfeld_spin": 0.48}], "angles_degrees": {"C–Co–C": [102], "C–Co–N": [126, 132]}, "zero_point_energy_eV": 1.673, "atoms_Å": "Co 0.000 0.000 0.000; C -1.139 -0.122 -1.339; O -1.877 -0.209 -2.228; N -0.222 0.898 1.450; O -0.463 1.561 2.420; C 1.376 -1.001 -0.603; N 2.306 -1.665 -1.026; C 3.409 -1.199 -1.847; H 4.358 -1.390 -1.336; H 3.425 -1.749 -2.793; H 3.331 -0.127 -2.062"}}], "notes_on_the_results": {"doubts": ["ωB97M-V is 0.76 eV from CCSD(T) for e⁻ + Co(CO)(NO)(CNMe) → Co(CO)(CNMe)⁺ + NO⁻ + e⁻ (and over 0.35 eV for 8 more thresholds), so the main value is unsure.", "CCSD(T) is unsure, since its triples move it by 0.94 eV for e⁻ + Co(CO)(NO)(CNMe) → Co(CO)(CNMe)⁺ + NO + 2 e⁻ (and over 0.6 eV for 4 more thresholds).", "The double hybrid lies 0.94 eV outside the other functionals' range for e⁻ + Co(CO)(NO)(CNMe) → Co(CO)(CNMe) + NO⁺ + 2 e⁻ (and over 0.6 eV for the adiabatic electron affinity, the anion's vertical detachment energy and 2 more thresholds). Either side may be wrong, as where one determinant describes a species badly.", "In ωB97M-V, Co(CO)(NO)(CNMe) is a mixture of spins (⟨S²⟩ is 1.24, against 0.00 for a pure singlet), and no energy is corrected for that.", "In ωB97M-V, Co(CO)(NO)(CNMe)⁺ is a mixture of spins (⟨S²⟩ is 1.47, against 0.75 for a pure doublet), and no energy is corrected for that.", "In ωB97M-V, Co(CO)(NO)(CNMe)⁻ is a mixture of spins (⟨S²⟩ is 1.66, against 0.75 for a pure doublet), and no energy is corrected for that.", "In ωB97M-V, Co(NO)(CNMe) is a mixture of spins (⟨S²⟩ is 1.59, against 0.00 for a pure singlet), and no energy is corrected for that.", "The methods disagree on the spin of Co(NO)(CNMe)⁺: the quartet is lower in B2GP-PLYP-D3(BJ), by up to 0.60 eV. The relaxed Co(NO)(CNMe)⁺ is taken as the doublet in every method.", "In ωB97M-V, Co(NO)(CNMe)⁺ is a mixture of spins (⟨S²⟩ is 1.61, against 0.75 for a pure doublet), and no energy is corrected for that.", "In ωB97M-V, Co(NO)(CNMe)⁻ is a mixture of spins (⟨S²⟩ is 2.27, against 0.75 for a pure doublet), and no energy is corrected for that.", "In the reference determinant of B2GP-PLYP-D3(BJ), Co(CO)(CNMe) is a mixture of spins (⟨S²⟩ is 1.02, against 0.75 for a pure doublet), which makes B2GP-PLYP-D3(BJ) less sure.", "The methods disagree on the spin of Co(CO)(CNMe)⁻: the triplet is lower in B2GP-PLYP-D3(BJ), by up to 1.20 eV. The relaxed Co(CO)(CNMe)⁻ is taken as the singlet in every method.", "In ωB97M-V, Co(CO)(CNMe)⁻ is a mixture of spins (⟨S²⟩ is 1.25, against 0.00 for a pure singlet), and no energy is corrected for that.", "In ωB97M-V, Co(CO)(NO) is a mixture of spins (⟨S²⟩ is 1.46, against 0.00 for a pure singlet), and no energy is corrected for that.", "In ωB97M-V, Co(CO)(NO)⁺ is a mixture of spins (⟨S²⟩ is 1.59, against 0.75 for a pure doublet), and no energy is corrected for that.", "In ωB97M-V, Co(CO)(NO)⁻ is a mixture of spins (⟨S²⟩ is 2.07, against 0.75 for a pure doublet), and no energy is corrected for that.", "In ωB97M-V, Co(CO)(NO)(CNMe)⁺ at the neutral's structure is a mixture of spins (⟨S²⟩ is 1.41, against 0.75 for a pure doublet), and no energy is corrected for that.", "In B2GP-PLYP-D3(BJ), Co(CO)(NO)(CNMe)⁺ at the neutral's structure slid away from the electronic state that it started in.", "In ωB97M-V, Co(CO)(NO)(CNMe)⁻ at the neutral's structure is a mixture of spins (⟨S²⟩ is 1.57, against 0.75 for a pure doublet), and no energy is corrected for that.", "In ωB97M-V, Co(CO)(NO)(CNMe) at the anion's structure is a mixture of spins (⟨S²⟩ is 1.52, against 0.00 for a pure singlet), and no energy is corrected for that.", "In r²SCAN-D4, Co(CO)(NO)(CNMe) at the anion's structure slid away from the electronic state that it started in."]}, "run_times": ["ωB97X-D3(BJ) relaxations of a neutral species, with its vibrations, and its single points in four functionals and with spin–orbit coupling, and its ions at that structure, its Hartree–Fock orbitals and its dipole in small fields, in PySCF (11 atoms): 1,904 s on 8 vCPUs (AMD EPYC).", "CCSD(T) in a quadruple-zeta basis, in PySCF, 6 runs (11 atoms): 4,649 to 15,831 s each on 32 vCPUs (AMD EPYC, Intel Xeon).", "search over the ions' shapes, conformers and spins, with the learned potential OrbMol-v2, 5 runs (5 to 11 atoms): 18 to 62 s each on 4 vCPUs (AMD EPYC, Intel Xeon).", "ωB97X-D3(BJ) relaxations of a cation, with its vibrations, and its single points in four functionals and with spin–orbit coupling, in PySCF (11 atoms): 3,649 s on 8 vCPUs (AMD EPYC).", "ωB97X-D3(BJ) relaxations of an anion, with its vibrations, and its single points in four functionals and with spin–orbit coupling, in PySCF (11 atoms): 2,820 s on 8 vCPUs (AMD EPYC).", "search over shapes, conformers and spins, with the learned potential OrbMol-v2, 3 runs (5 to 9 atoms): 18 to 41 s each on 4 vCPUs (AMD EPYC, Intel Xeon).", "ωB97X-D3(BJ) relaxations of a neutral species, with its vibrations, and its single points in four functionals and with spin–orbit coupling, and its ions at that structure, its Hartree–Fock orbitals and its dipole in small fields, in PySCF, 6 runs (2 to 9 atoms): 21 to 2,395 s each on 4 vCPUs (AMD EPYC).", "CCSD(T) in a quadruple-zeta basis, in PySCF, 16 runs (5 to 9 atoms): 634 to 4,328 s each on 16 vCPUs (AMD EPYC, Intel Xeon).", "ωB97X-D3(BJ) relaxations of a cation, with its vibrations, and its single points in four functionals and with spin–orbit coupling, in PySCF, 6 runs (2 to 9 atoms): 20 to 2,029 s each on 4 vCPUs (AMD EPYC).", "ωB97X-D3(BJ) relaxations of an anion, with its vibrations, and its single points in four functionals and with spin–orbit coupling, in PySCF, 5 runs (2 to 9 atoms): 55 to 4,100 s each on 4 vCPUs (AMD EPYC).", "CCSD(T) in a quadruple-zeta basis, in PySCF, 8 runs (2 to 6 atoms): 7 to 83 s each on 4 vCPUs (AMD EPYC, Intel Xeon).", "ωB97X-D3(BJ) relaxations of an anion, in PySCF (2 atoms): 14 s on 4 vCPUs (AMD EPYC).", "a repeat of two charges' ωB97M-V single points, for the orbital between them, in PySCF, 3 runs (11 atoms): 336 to 420 s each on 8 vCPUs (Intel Xeon)."]}